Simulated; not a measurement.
{"formula": "BaCl2·H2O", "space_group": "Pnma", "property": "large polarons", "method": {"name": "r²SCAN, by Fröhlich's model and Feynman's solution of it, from the band masses, the Born charges and the vibrations at Γ", "program": "dft", "known_error": "In our tests on six simple semiconductors and halides, the electrons' coupling lay within 20% of the value that follows from measurements in five (listed by Devreese, arXiv:cond-mat/0004497) and was half of it in CuCl (whose measured phonon we took from memory), and holes, edges of d or f bands and compounds of Pb, Bi or Po weren't tested."}, "notes": ["Masses are in electron masses, at the polar phonons' energy from each band edge, and α is the Fröhlich coupling. The model leaves out short-range forces, which can trap a carrier whatever its α.", "The remaining notes are on the crystal's structure and ground state.", "The gap in r²SCAN is typically 20 to 30% too narrow, by our tests."], "caution": "Some of these results are doubtful; see the notes after them.", "structure": {"cell": {"a": 11, "b": 4.515, "c": 9.124}, "sites": [["Ba", "4c", 0.1916, 0.25, 0.1013], ["O", "4c", 0.1535, 0.25, 0.5912], ["H", "4c", 0.0824, 0.25, 0.6551], ["H", "4c", 0.1185, 0.25, 0.494], ["Cl", "4c", 0.3783, 0.25, 0.8297], ["Cl", "4c", 0.3967, 0.25, 0.377]], "relaxed_in": "r²SCAN", "starting_structure": "a calculated one from the Materials Project"}, "values": {"electron_frohlich_coupling": 3.55, "electron_polaron_binding_meV": 113, "electron_polaron_mass_m_e": 0.97, "hole_frohlich_coupling": 7.22, "hole_polaron_binding_meV": null, "hole_polaron_mass_m_e": null, "mean_longitudinal_polar_phonon_meV": 30}, "ground_state": {"method": "r²SCAN", "program": "dft", "energy_above_hull_meV_per_atom": 1, "magnetic_order": "none"}, "notes_on_the_results": {"notes": ["ε∞ is 2.78 and ε₀ is 8.73, and 1/ε∞ − 1/ε₀, as a mean over directions, is 0.243. The longitudinal polar modes that screen most lie between 20 and 50 meV.", "Electrons, at Γ: the conductivity mass is 0.44, and α uses ⟨√m⟩² = 0.44. Summed over the polar modes, α is 3.55, and with a mean phonon of 30 meV the length √(ħ/2mω) is 16.9 Å. The polaron is bound by 113 meV, and its mass is 0.97.", "Holes, at Γ: the conductivity mass is 1.6, and α uses ⟨√m⟩² = 1.8. Summed over the polar modes, α is 7.22, and with a mean phonon of 31 meV the length √(ħ/2mω) is 8.2 Å. The polaron is bound by 259 meV, and its mass is 110. With the band's anisotropy, the coupling is taken to add to the polaron's mass as α = 9.17 would in a round band. By direction and band, the masses run from about 0.69 to 3.7 or more, so one mass stands for them only roughly. The polaron's binding and mass count as no value, since so strongly coupled a carrier may well trap itself and hop, which a large polaron's model doesn't describe."]}, "run_times": {"this_property": ["r²SCAN DFPT Γ-point phonons, permittivity and Born charges with their ground state (24 atoms, 24 k-points, further k-points of its own for the field's response): 49 s on 16 vCPUs (AMD EPYC).", "r²SCAN single point with band energies (24 atoms, 24 k-points, bands at 56 k-points): 12 s on 16 vCPUs (AMD EPYC).", "Together these used 16 vCPU-minutes."]}}